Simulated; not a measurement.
{"formula": "BaGdAgSe3", "space_group": "Cmcm", "property": "electric field gradients and quadrupole couplings", "method": {"name": "r²SCAN+rVV10", "program": "dft", "known_error": "In our tests on 74 crystals, none a known magnet or with a U, 83 quadrupole couplings lay typically 10% from the measured ones, but small ones can be far off, and in four salts with nearly degenerate d orbitals Fe's Mössbauer splittings were mostly 1.6 to 3 times too large."}, "notes": ["The gradients are for atoms at rest. Vzz is the tensor's principal value of largest size. A coupling is the size of eQVzz/h, for the isotope's tabulated quadrupole moment Q (Stone, IAEA, INDC(NDS)-0833, 2021). A site's number counts its element's sites in the structure's order.", "Spin–orbit coupling is left out, which can move the gradients at and beside Gd. In our tests it moved some heavy elements' by next to nothing, and Bi's in Bi₂Se₃ by over half.", "The gradient at Gd is less sure than the known error says: in our tests on three metals, Gd's was 0.4 to 1.6 times the measured one.", "The gradients are those of the magnetic state, whose order, uneven filling of the orbitals or slight distortion can give a site a gradient or an asymmetry that the structure's symmetry forbids. Where it makes a site's atoms differ, the largest is given. An NQR line leaves out the hyperfine field of that order, which would split it.", "The remaining notes are on the crystal's structure and ground state.", "The gap in r²SCAN+rVV10 is typically 20 to 30% too narrow, by our tests.", "r²SCAN+rVV10 can choose the wrong magnetic order, or give one to a crystal that really has none."], "caution": "Some of these results are doubtful; see the notes after them.", "values": {"sites": {"Ag": {"Vzz_1e21_V_per_m2": -2.25, "asymmetry": 1.0}, "Ba": {"Vzz_1e21_V_per_m2": -1.07, "asymmetry": 0.37, "Vzz_axis": "along a", "isotope": "137Ba", "quadrupole_coupling_size_MHz": 6.12, "highest_NQR_line_MHz": 3.13}, "Gd": {"Vzz_1e21_V_per_m2": 4.86, "asymmetry": 0.11, "isotope": "155Gd", "quadrupole_coupling_size_MHz": 149, "highest_NQR_line_MHz": 74.7}, "Se1": {"Vzz_1e21_V_per_m2": -8.96, "asymmetry": 0.4}, "Se2": {"Vzz_1e21_V_per_m2": 10.8, "asymmetry": 0.17}}}, "structure": {"cell": {"a": 4.273, "b": 14.118, "c": 10.734}, "sites": [["Ag", "4c", 0, 0.4691, 0.25], ["Ba", "4c", 0, 0.7501, 0.25], ["Gd", "4a", 0, 0, 0], ["Se", "4c", 0, 0.0793, 0.25], ["Se", "8f", 0, 0.3623, 0.0514]], "relaxed_in": "r²SCAN+rVV10", "starting_structure": "a calculated one, made by putting other elements into a structure from the Materials Project or the Crystallography Open Database and relaxing it with the learned potential PET-OMat"}, "ground_state": {"method": "r²SCAN+rVV10", "program": "dft", "energy_above_hull_meV_per_atom": 0, "magnetic_order": "antiferromagnetic"}, "notes_on_the_results": {"notes": ["Where the asymmetry is near 1, Vzz's sign and axis say little."]}, "run_times": {"this_property": ["r²SCAN+rVV10 single point with electric field gradients (24 atoms, 72 k-points, spin-polarised): 81 s on 16 vCPUs (AMD EPYC)."]}}